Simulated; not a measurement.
{"formula": "Cs2LaTbS4", "space_group": "P2/m", "property": "band gap", "method": {"name": "HSE06, without phonons or spin–orbit coupling", "program": "our DFT code", "known_error": "In our tests on six semiconductors with 4f electrons in the core, HSE06's gap was narrower than the measured one, mostly an edge of absorption, by 0.35 eV on average and by up to 0.6."}, "notes": ["Real 4f levels can lie within the gap, and absorb light below it.", "The remaining notes are on the crystal's structure and ground state.", "Tb is calculated as trivalent, with its 4f electrons held in the core, so their moment and levels are left out. Its PAW file is pslibrary's, regenerated with an added f projector that was set by agreement with VASP."], "structure": {"cell": {"a": 7.263, "b": 4.188, "c": 8.391, "beta": 106.7}, "sites": [["Cs", "1a", 0, 0, 0], ["Cs", "1e", 0.5, 0.5, 0], ["La", "1f", 0, 0.5, 0.5], ["Tb", "1g", 0.5, 0, 0.5], ["S", "2m", 0.2406, 0, 0.6879], ["S", "2n", 0.282, 0.5, 0.3154]], "relaxed_in": "r²SCAN+rVV10", "starting_structure": "a calculated one from the Alexandria database"}, "values": {"band_gap_eV": 3.13, "gap_type": "direct", "valence_top_at": "Γ", "conduction_bottom_at": "Γ", "least_direct_gap_eV": 3.13}, "ground_state": {"method": "r²SCAN+rVV10", "program": "our DFT code", "energy_above_hull_meV_per_atom": 12, "band_gap_eV": 2.55, "magnetic_order_without_4f_moments": "none"}, "run_times": {"this_property": ["Our DFT code, HSE06 single point with band energies (8 atoms, 48 k-points, bands at 6 k-points): 1.7 min on 16 vCPUs (Intel Xeon)."]}}